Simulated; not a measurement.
{"formula": "AlTaW2O8", "space_group": "P2/c", "property": "magnetic ground state among collinear orders", "method": {"name": "r²SCAN+U (U = 3 eV on W)", "program": "dft", "known_error": "On oxides and halides with a U in our tests, it told rightly whether a magnet has a net moment or is an antiferromagnet in 158 of 184, missed measured ordered moments by 0.3 μB on average, and gave an order to 10 of 11 that really have none. Its competing phases and elements may have used any of our builds. Put on one zero, their energies agreed within 0.13 meV per atom in nine of ten, but about one magnetic run in fifty ended in another state."}, "notes": ["The moments are spins alone, and a site's is that within a sphere whose radius is about 0.4 of its atom's shortest bond. That holds only a third to three quarters of a 4d or 5d ion's spin.", "The values with spin–orbit coupling rest on a further run, with no atom moved and the spins started along c. All the others leave it out.", "The gap in r²SCAN+U may be too narrow, but a U on Mo or W can also open a gap in a crystal that is really a metal.", "The magnetic orders were compared without spin–orbit coupling, which is strong on W, and can change which is lowest."], "caution": "Some of these results are doubtful; see the notes after them.", "structure": {"cell": {"a": 5.075, "b": 5.56, "c": 10.633, "beta": 119.67}, "sites": [["Al", "2e", 0, 0.1653, 0.25], ["Ta", "2f", 0.5, 0.8631, 0.25], ["W", "4g", 0.2423, 0.3507, 0.9976], ["O", "4g", 0.0223, 0.3799, 0.1205], ["O", "4g", 0.0512, 0.1028, 0.6372], ["O", "4g", 0.4288, 0.133, 0.3581], ["O", "4g", 0.4809, 0.3679, 0.8815]], "relaxed_in": "r²SCAN+U (U = 3 eV on W)", "starting_structure": "a calculated one from the Alexandria database"}, "values": {"magnetic_order": "antiferromagnetic", "kind_of_order_is_decided_in_this_method": true, "net_moment_μB_per_formula_unit": 0.0, "site_moments_μB": {"W": [0.89, -0.89]}, "with_spin_orbit": {"sizes_of_spin_moments_μB": {"W": 0.87}}, "without_it_on_the_same_k_points": {"sizes_of_spin_moments_μB": {"W": 0.89}}, "list_of_orders": [{"order": "the ground state's order (spins opposed in all of the W–W pairs at 2.99 Å, all at 3.08 Å, all at 4.58 Å and all at 4.62 Å)", "energy_meV_per_magnetic_atom": -172}, {"order": "spins opposed in all of the W–W pairs at 2.99 Å, all at 3.08 Å, none at 4.58 Å and all at 4.62 Å", "energy_meV_per_magnetic_atom": -171}, {"order": "spins opposed in all of the W–W pairs at 2.99 Å, all at 3.08 Å, none at 4.58 Å and none at 4.62 Å", "energy_meV_per_magnetic_atom": -169}, {"order": "spins opposed in all of the W–W pairs at 2.99 Å, all at 3.08 Å, all at 4.58 Å and none at 4.62 Å", "energy_meV_per_magnetic_atom": -169}, {"order": "parallel spins", "energy_meV_per_magnetic_atom": 0}]}, "ground_state": {"method": "r²SCAN+U", "program": "dft", "energy_above_hull_meV_per_atom": 53}, "notes_on_the_results": {"notes": ["By their coarse meshes of k-points, the list's energies can be several meV off.", "Learned potentials relaxed some other structures of this formula and put them higher, and DFT didn't calculate them, so one may still be lower.", "Spins are opposed in all of the W–W pairs at 2.99 Å and in all at 3.08 Å. The spins form alternating (1 0 −2) layers, 2.3 Å apart.", "This is the lowest state found from 25 collinear starts. The list's distances and energies, per W, are from rougher runs with fewer k-points, on one structure close to the final one. With the two compared states relaxed and with the full k-points, this state lies 90 meV per W below parallel spins. The list leaves out further states, from −96 up.", "The electrons with a U may settle in several states, and this is the lowest that a search found in this cell.", "A U works against bonds between atoms of Mo or W, and favours moments in their place. In our tests the U stretched the Mo–Mo pairs of four halides 0.6 to 0.7 Å beyond their measured lengths, which r²SCAN alone missed by 0.2 to 0.3. It stretched two other crystals' by 0.2, and left several as they were. In this crystal, atoms of Mo or W have moments, and their polyhedra share edges or faces. Not all such neighbours really bond. But if these do, their moments, their couplings and the gap may be false, and a form with shorter bonds may be more stable. An oxide may also seem much more stable than it is: of 36 with such moments, the U lowered the energy above the hull in 28, and by over 100 meV per atom in 11."]}}